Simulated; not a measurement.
{"formula": "NiGa2SnO6", "space_group": "R3", "property": "magnetic ordering temperature, exchange couplings and magnons", "method": {"name": "r²SCAN+U (U = 2.4 eV on Ni) fit to collinear orders' energies, with a classical Monte Carlo", "program": "The DFT code and UppASD 6.0.2", "known_error": "On oxides and fluorides with a U it was mostly too low, and came within a quarter of the measured ordering temperature for 7 of 9 in our first test but only 1 of 11 in a second, where it gave 0.1 to 2 times the measured one, and it was far too high for a ferromagnetic iodide."}, "notes": ["The couplings are from the energies of collinear orders, with the relaxed crystal held. 18 runs were made, in cells of up to 40 atoms. The k-meshes have 24 to 60 points.", "The magnons are from linear spin-wave theory without anisotropy.", "The Curie–Weiss temperature is much rougher than an ordering temperature, and can have the wrong sign where couplings compete.", "A coupling's neighbours are the number of such pairs that an atom of its first site has, on average.", "With the same couplings, quantum spins S would have mean-field and Curie–Weiss temperatures (S + 1)/S times as large as these classical ones.", "With a U the couplings and magnons may still be too strong. Classical spins order too low, which can hide that in the temperature.", "The values leave out spin–orbit coupling.", "The remaining notes are on the crystal's structure and ground state.", "In our tests on oxides of divalent Mn or Ni, the gap in r²SCAN with a U was mostly too narrow, by up to 1.8 eV.", "r²SCAN+U can choose the wrong magnetic order, or give one to a crystal that really has none."], "values": {"neel_temperature_K": 2.1, "mean_field_temperature_K": 3.2, "curie_weiss_temperature_K": -1.2, "model_keeps_the_order": true, "magnon_bandwidth_meV": 1.2, "fastest_magnon_speed_km_per_s": 0.4, "slowest_magnon_speed_km_per_s": 0.14, "mean_spins_with_what_they_induce_μB": {"Ni": 2.0}, "chief_couplings": [{"pair": "Ni–Ni", "distance_Å": 5.12, "neighbours": 6, "spins": "parallel", "J_meV": 0.07}, {"pair": "Ni–Ni", "distance_Å": 5.45, "neighbours": 6, "spins": "opposed", "J_meV": -0.1}, {"pair": "Ni–Ni", "distance_Å": 7.47, "neighbours": 6, "spins": "opposed", "J_meV": 0.0}, {"pair": "Ni–Ni", "distance_Å": 8.86, "neighbours": 6, "spins": "parallel", "J_meV": -0.03}]}, "structure": {"cell": {"a": 5.116, "c": 13.731}, "sites": [["Ni", "3a", 0, 0, 0], ["Ga", "3a", 0, 0, 0.2107], ["Ga", "3a", 0, 0, 0.7065], ["Sn", "3a", 0, 0, 0.4978], ["O", "9b", 0.0384, 0.3548, 0.7702], ["O", "9b", 0.0421, 0.6845, 0.2697]], "relaxed_in": "r²SCAN+U (U = 2.4 eV on Ni)", "starting_structure": "a calculated one from the Alexandria database"}, "ground_state": {"method": "r²SCAN+U", "program": "dft", "energy_above_hull_meV_per_atom": 76, "magnetic_order": "antiferromagnetic"}, "notes_on_the_results": {"notes": ["They are fitted to E = −Σ J e·e over pairs of unit vectors, so a positive J favours parallel spins. There are 6 couplings, out to 9.1 Å, which take in those of longer bonds. Of the couplings, 2 are too small to tell from none, and taken as none. The fit misses the energies by 0.00 meV per spin, where those energies span 0.57 meV per spin.", "All of one atom's couplings add up to: Ni +0.83 meV. In such a sum each counts as positive where it favours this order. In the model, parallel spins lie 0.57 meV per spin above this order, with the structure held.", "In the model this order is stable against every small turn, so no spiral, canting or other order lies lower."]}, "run_times": {"this_property": ["r²SCAN+U single point, 2 runs (20 atoms, 49 k-points, spin-polarised): 23 s each on 4 vCPUs (AMD EPYC).", "r²SCAN+U single point, 16 runs (spin-polarised): from 12 s (20 atoms, 54 k-points) to 46 s (40 atoms, 24 k-points) on 16 vCPUs (AMD EPYC), summing to 6.2 min.", "UppASD, classical Heisenberg Monte Carlo temperature scan with the model's ground state and spin waves (2 spins and 24 couplings per cell, supercells of some thousands of spins): 16 s on 16 vCPUs (Intel Xeon).", "Together these used 1.8 vCPU-hours."]}}